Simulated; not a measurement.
{"formula": "Mg3Au2Ga", "space_group": "P4/mmm", "property": "optical response and colour of a metal", "method": {"name": "r²SCAN", "program": "dft", "known_error": "In our tests on 21 metals, its reflectance near 633 nm missed the measured one by 4 percentage points in the median, but by 19 to 28 in copper, TiN and AuAl₂, and in an earlier test by 38 in VN."}, "notes": ["The spectrum is that of independent particles, without local fields or spin–orbit coupling. The free electrons' damping isn't calculated, but taken as 0.1 eV. The transitions between bands are smeared by 0.1 eV, and their lifetimes, which would smooth peaks and dips, are left out.", "A reflectance is a flat surface's at normal incidence, and the colour is that of its mirror reflection in daylight. They and ε are means over polarisations. The film is free-standing and has that mean ε, and the sunlight is AM1.5G. The sphere is far smaller than the wavelength, and a value for a range is a mean over photon energy.", "r²SCAN puts the filled d bands of Au too high, so any transitions from them begin too low, in a true metal by some tenths of an eV.", "The lowest plasmon is taken as the first energy at which ε₁ rises through zero with an ε₂ under 2, or under 5 if that zero is sharp. The strongest peak of energy loss can lie far higher. Over 8 eV ε₁ often grazes zero, so the plasmon can be many eV wide, and another zero could have counted. Its energy hasn't been tested against measurement."], "structure": {"cell": {"a": 3.28, "c": 9.962}, "sites": [["Mg", "1a", 0, 0, 0], ["Mg", "2g", 0, 0, 0.3241], ["Au", "2h", 0.5, 0.5, 0.1654], ["Ga", "1d", 0.5, 0.5, 0.5]], "relaxed_in": "r²SCAN", "starting_structure": "a calculated one from the Alexandria database"}, "values": {"unscreened_plasma_energy_of_free_electrons_eV": 8.31, "least_unscreened_plasma_energy_over_polarisations_eV": 8.0, "polarisation_of_plasmon_and_onset": "none, as they are those of the mean ε", "lowest_plasmon_eV": 10.26, "interband_onset_eV": null, "reflectance_percent": {"450 nm": 80, "550 nm": 88, "633 nm": 90, "650 nm": 90}, "permittivity_at_633_nm": {"ε1": -28, "ε2": 8.8}, "interband_ε2": {"0.5 eV": 99, "0.75 eV": 52, "1 eV": 57, "1.25 eV": 35, "1.5 eV": 20, "2 eV": 7.6, "3 eV": 4.9, "5 eV": 2.5}, "plasmonic_quality_−ε1/ε2_at_633_nm": 3.2, "colour_CIELAB": {"L*": 95, "a*": -2, "b*": 5, "C*": 5}, "sunlight_absorbed_by_an_opaque_piece_percent": 12, "daylight_through_a_10_nm_film_percent": 26, "width_of_hyperbolic_range_eV": 0.0, "absorption_of_a_small_sphere_in_water_um2_per_um3": {"400 to 700 nm": 10, "700 to 1350 nm": 1.1}, "mean_interband_ε2_from_800_to_2500_nm": 47}, "ground_state": {"method": "r²SCAN", "program": "dft", "energy_above_hull_meV_per_atom": 29, "magnetic_order": "none"}, "notes_on_the_results": {"notes": ["The free electrons' plasma energy is 8.31 eV (8.5 across c and 8.0 along c). With the transitions between bands, the lowest plasmon lies at 10.26 eV, where the mean ε₁ rises through zero and ε₂, with the free electrons' part, is 1.4.", "The mean ε₂ of the transitions between bands is already over 1 at 0.3 eV, the lowest energy that is looked at, so no onset is given. A clear window, in which it stays under 1 just above the plasmon, is looked for only where the plasmon lies under 5 eV.", "At 633 nm, depending on the polarisation, it reflects 91% across c and 87% along c, a contrast of 4 points.", "Between 0.5 and 5 eV, a small sphere of it in water absorbs with its most prominent peak at 4.88 eV, where its cross-section for each volume is 205 μm² per μm³ and ε is −3.4 + 2.2i for the polarisation that absorbs most. The sphere's plasmon needs ε₁ near −3.5 and a small ε₂."]}, "run_times": {"this_property": ["r²SCAN single point with independent-particle optics (6 atoms, 588 k-points, 147-point k-mesh for the optics, 74 bands, k·p interpolation between the k-points): 38 s on 4 vCPUs (AMD EPYC)."]}}